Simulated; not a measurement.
{"formula": "NiInNbSe3", "space_group": "P2_1/m", "property": "band gap", "method": {"name": "HSE06, without phonons or spin–orbit coupling, but for the values that name the coupling", "program": "dft", "known_error": "In our tests on eight compounds of Cr, Fe, Co or Ni without moments, HSE06's gap was always wider than the measured one, by 0.5 to 2.3 eV, about as much as it lay above plain r²SCAN's."}, "notes": ["HSE06's band edges were sought on its k-mesh, at points where the ground state's bands lie at or near their edges, and where its own levels pointed to a narrower gap. So a place that symmetry doesn't fix is usually taken from those bands, and is only rough.", "The change that spin–orbit coupling makes to the gap is from HSE06 made self-consistent with it.", "Coordinates of k are in the reciprocal axes of the conventional cell."], "caution": "Some of these results are doubtful; see the notes after them.", "values": {"band_gap_eV": 0.06, "gap_type": "indirect", "valence_top_at": "near k = (0.5, 0.07, 0)", "conduction_bottom_at": "near k = (0, 0.12, 0.5)", "least_direct_gap_eV": 0.15, "least_direct_gap_at": "near k = (0.17, 0.08, 0.17)", "band_gap_with_spin_orbit_eV": 0.05, "least_direct_gap_with_spin_orbit_eV": 0.14}, "structure": {"cell": {"a": 8.204, "b": 3.608, "c": 9.935, "beta": 111.65}, "sites": [["Ni", "2e", 0.0238, 0.25, 0.1095], ["In", "2e", 0.4625, 0.25, 0.7893], ["Nb", "2e", 0.9641, 0.25, 0.6846], ["Se", "2e", 0.1761, 0.25, 0.9424], ["Se", "2e", 0.2661, 0.25, 0.3306], ["Se", "2e", 0.8323, 0.25, 0.3853]], "relaxed_in": "r²SCAN", "starting_structure": "a calculated one from the Alexandria database"}, "ground_state": {"method": "r²SCAN", "program": "dft", "energy_above_hull_meV_per_atom": 78, "band_gap_eV": 0.0, "magnetic_order": "none"}, "notes_on_the_results": {"notes": ["In so narrow a gap the coupling may have inverted the bands, which this calculation doesn't check.", "The remaining notes are on the crystal's structure and ground state.", "The ground state's bands, in r²SCAN, touch or overlap only slightly, and that functional can close a real gap."]}, "run_times": {"this_property": ["HSE06 single point with band energies, 18 runs (12 atoms): from 26 s (36 k-points, bands at 8 k-points) to 2.0 min (70 k-points, bands at 17 k-points) on 16 vCPUs, summing to 16 min.", "HSE06 single point, 3 runs (12 atoms): from 27 s (36 k-points) to 35 s (18 k-points) on 16 vCPUs (Intel Xeon), summing to 93 s.", "r²SCAN+SOC single point with band energies (12 atoms, 120 k-points, with a search for the band edges over many further k-points): 54 s on 16 vCPUs (Intel Xeon).", "HSE06+SOC single point with band energies, 3 runs (12 atoms, 36 k-points): from 2.3 min (bands at 15 k-points) to 2.7 min (bands at 14 k-points) on 32 vCPUs (AMD EPYC), summing to 7.5 min.", "Together these used 9.1 vCPU-hours."]}}